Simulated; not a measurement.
{"formula": "Sr2YNbO6", "space_group": "Pn-3", "property": "band gap", "method": {"name": "HSE06, without phonons or spin–orbit coupling, but for the values that name the coupling", "program": "dft"}, "values": {"band_gap_eV": 4.77, "gap_type": "direct", "valence_top_at": "Γ", "conduction_bottom_at": "Γ", "least_direct_gap_eV": 4.77, "band_gap_with_spin_orbit_eV": 4.74}, "measured": ["Measured on Sr2YNbO6 (P21/c): band gap 3.9 eV (powder, diffuse reflectance)."], "structure": {"origin_choice": 2, "cell": {"a": 8.289}, "sites": [["Sr", "2a", 0.25, 0.25, 0.25], ["Sr", "6d", 0.25, 0.75, 0.75], ["Y", "4b", 0, 0, 0], ["Nb", "4c", 0.5, 0.5, 0.5], ["O", "24h", 0.0314, 0.5371, 0.7645]], "relaxed_in": "r²SCAN", "starting_structure": "a calculated one from the Materials Project"}, "ground_state": {"method": "r²SCAN", "program": "dft", "energy_above_hull_meV_per_atom": 24, "band_gap_eV": 3.75, "magnetic_order": "none"}, "notes_on_the_results": {"notes": ["The gap with spin–orbit coupling is HSE06's, less the 0.03 eV that the coupling takes from the gap in r²SCAN on this structure.", "The remaining notes are on the crystal's structure and ground state.", "The crystal lies 24 meV per atom above another structure of this formula, a measured one (COD 2100265) in space group P2_1/c."], "on_the_method": {"known_error": "In our tests on 35 oxides of early transition metals to which it gave over 4 eV, HSE06's gap was always wider than the measured one, mostly an edge of absorption, by 1.0 eV on average."}}, "run_times": {"this_property": ["HSE06 single point with band energies (40 atoms, 3×3×3 k-mesh, bands at 3 k-points): 30 s on 32 vCPUs (AMD EPYC).", "r²SCAN+SOC single point with band energies (40 atoms, 3×3×3 k-mesh, with a search for the band edges over many further k-points): 29 s on 16 vCPUs (AMD EPYC).", "Together these used 24 vCPU-minutes.", "Of these, the runs added for a study of the band edges with spin–orbit coupling (methods run: r²SCAN+SOC) used 7.7 vCPU-minutes.", "A calculation may also rest on runs that weren't added for it."]}}